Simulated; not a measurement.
{"formula": "C3HF6KO4S2", "space_group": "C2/c", "property": "relaxed structure and formation energy", "method": {"name": "r²SCAN+rVV10", "program": "dft", "known_error": "On molecular and organic crystals with hydrogen in our tests, none with a Hubbard U, it put 14 formation energies 0.1 eV per atom below their measured enthalpies, and made volumes 5% too small, on average. Its competing phases and elements may have used any of our builds. Put on one zero, their energies agreed within 0.13 meV per atom in nine of ten, but about one magnetic run in fifty ended in another state."}, "notes": ["The hull is built from a list of measured and predicted phases of these elements, in the same method. Most of those were relaxed by a learned potential and then loosely by DFT, which in a few left the potential's cell as it was.", "An organic compound can lie far above the hull and still keep, since its bonds change only over high barriers.", "The groups are judged by their atoms' distances, and leave out bonds to metals.", "A label such as C1 counts that element's sites, in the structure's order.", "Our list of phases has no other structure of this formula, so none was compared.", "The gap in r²SCAN+rVV10 is typically 20 to 30% too narrow, by our tests."], "caution": "Some of these results are doubtful; see the notes after them.", "structure": {"cell": {"a": 24.645, "b": 5.104, "c": 15.956, "beta": 118.09}, "sites": [["K", "8f", 0.0309, 0.0026, 0.3934], ["H", "8f", 0.1108, 0.2015, 0.705], ["C", "8f", 0.097, 0.405, 0.694], ["C", "8f", 0.1664, 0.2811, 0.1233], ["C", "8f", 0.1778, 0.4252, 0.3811], ["O", "8f", 0.0502, 0.2375, 0.0622], ["O", "8f", 0.0769, 0.1708, 0.2649], ["O", "8f", 0.0685, 0.3991, 0.8301], ["O", "8f", 0.0906, 0.3432, 0.5328], ["S", "8f", 0.0935, 0.4533, 0.0974], ["S", "8f", 0.0963, 0.4422, 0.2857], ["F", "8f", 0.1618, 0.1945, 0.0409], ["F", "8f", 0.1804, 0.3036, 0.4568], ["F", "8f", 0.1754, 0.0751, 0.1797], ["F", "8f", 0.2123, 0.2954, 0.3515], ["F", "8f", 0.1998, 0.3323, 0.9051], ["F", "8f", 0.2143, 0.4408, 0.1639]], "relaxed_in": "r²SCAN+rVV10", "before_relaxation": {"source": "a measured one from the Crystallography Open Database", "space_group": "C2/c", "cell": {"a": 25.66, "b": 5.204, "c": 16.395, "beta": 119.61}, "sites": [["K", "8f", 0.0325, 0.0022, 0.3946], ["H", "8f", 0.11, 0.25, 0.695], ["C", "8f", 0.0977, 0.42, 0.6872], ["C", "8f", 0.1649, 0.304, 0.1193], ["C", "8f", 0.1685, 0.39, 0.3731], ["O", "8f", 0.0593, 0.1861, 0.0781], ["O", "8f", 0.0655, 0.2161, 0.2593], ["O", "8f", 0.0745, 0.345, 0.8187], ["O", "8f", 0.076, 0.4055, 0.5196], ["S", "8f", 0.0918, 0.421, 0.0961], ["S", "8f", 0.0937, 0.4616, 0.2783], ["F", "8f", 0.1599, 0.199, 0.0417], ["F", "8f", 0.1664, 0.299, 0.4464], ["F", "8f", 0.1854, 0.121, 0.1847], ["F", "8f", 0.1948, 0.217, 0.3479], ["F", "8f", 0.2012, 0.404, 0.8998], ["F", "8f", 0.2038, 0.489, 0.1439]]}}, "values": {"formation_energy_eV_per_atom": -1.354, "energy_above_hull_meV_per_atom": 313, "cohesive_energy_eV_per_atom": 4.25, "band_gap_eV": 5.62, "gap_is_direct": false, "least_direct_gap_eV": 5.68, "density_g_per_cm3": 2.39, "volume_Å3_per_atom": 13.02, "magnetic_order": "none", "covalent_groups_of_non_metals_per_formula_unit": {"C3HF6O4S2": 1}, "dimensions_of_bonding": 2, "is_polar": false, "nearest_neighbours_Å": {"H–C": 1.08, "C–F": 1.33, "O–S": 1.44, "K–O": 2.64}, "neighbours": {"K": "6 O at 2.64 to 2.90 Å and 1 F at 3.13 Å [1 more O at 3.48 Å]", "H": "1 C at 1.08 Å", "C1": "1 H at 1.08 Å and 2 S at 1.66 and 1.67 Å (S–C–S 126°)", "C2 and C3": "3 F at 1.33 to 1.34 Å and 1 S at 1.86 Å", "O1 and O2": "1 S at 1.45 Å and 2 K at 2.70 to 2.90 Å", "O3 and O4": "1 S at 1.44 Å and 1 K at 2.64 to 2.66 Å", "S1": "2 O at 1.44 and 1.45 Å (119° apart) and 2 C at 1.67 and 1.86 Å", "S2": "2 O at 1.44 and 1.45 Å (118° apart) and 2 C at 1.66 and 1.86 Å", "F1": "1 C at 1.34 Å and 1 K at 3.13 Å", "F2, F3, F4, F5 and F6": "1 C at 1.33 Å"}, "shortest_distances_of_other_pairs_Å": {"K–C": 3.47}, "lowest_mixture_of_other_formulas": [{"formula": "CO2", "space_group": "Pa-3", "share_of_atoms": 0.353, "formation_energy_eV_per_atom": -1.384, "structure_is_from": "the Materials Project"}, {"formula": "CF4", "space_group": "C2/c", "share_of_atoms": 0.294, "formation_energy_eV_per_atom": -2.036, "structure_is_from": "the Materials Project"}, {"formula": "KHF2", "space_group": "I4/mcm", "share_of_atoms": 0.235, "formation_energy_eV_per_atom": -2.464, "structure_is_from": "the Materials Project"}, {"formula": "S", "share_of_atoms": 0.118}], "energy_above_that_mixture_meV_per_atom": 313}, "measured": ["Measured at 294 K: a = 25.660 Å, b = 5.204 Å, c = 16.395 Å and β = 119.61° (European Journal of Solid State and Inorganic Chemistry 28, 905, 1991; COD 4030346). The relaxed volume is 7.0% smaller. In the measured cell, the relaxed fractional coordinates put the farthest atom 0.59 Å from its measured place.", "Measured: volume 14.00 Å³/atom (294 K, diffraction)."], "notes_on_the_results": {"notes": ["DFT reaches this structure both by itself and after a learned potential has taken the relaxation's first steps. No distortion of lower symmetry was looked for, except any that an order of spins or orbitals brings, so the crystal may be unstable against one.", "The crystal's relaxation moved far from the starting structure.", "Its volume ends 7% smaller than in the measured structure from which it began. The calculation leaves out thermal and zero-point expansion.", "The strongest bonds, judged by their lengths, form layers, and the shortest contact between those is F–F at 2.65 Å.", "The formation energy is relative to bcc K, H₂ molecules, graphite, O₂ molecules, orthorhombic S₈ and F₂ molecules.", "No moments survive from a start with parallel spins.", "The band gap is indirect, from the zone-boundary point k = (0.5, 0.5, −0.5) to the zone-boundary point k = (1, 0, 0). The least direct gap lies at the zone-boundary point k = (1, 0, 0). Here k is in the reciprocal axes of the conventional cell."]}, "run_times": {"relaxation_and_ground_state": ["The learned potential PET-MAD, first guess at the structure, which DFT may not use (68 atoms): 24 s on 4 vCPUs (Intel Xeon).", "r²SCAN+rVV10 single point, 2 runs (68 atoms, 12 k-points, spin-polarised): 21 to 22 s each on 16 vCPUs (AMD EPYC).", "r²SCAN+rVV10 relaxation, 4 runs (68 atoms): from 18 s (12 k-points, 4 steps) to 84 s (12 k-points, 16 steps) on 16 vCPUs (AMD EPYC), summing to 2.9 min.", "r²SCAN+rVV10 single point with band energies, 3 runs (68 atoms, 12 k-points): from 19 s (bands at 11 k-points) to 60 s (bands at 61 k-points) on 16 vCPUs (AMD EPYC), summing to 1.9 min.", "Together these used 91 vCPU-minutes."]}}